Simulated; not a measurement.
{"formula": "BaMnO3", "space_group": "P6_3/mmc", "property": "the phonon spectrum, its stability, and the vibrational entropy and zero-point energy", "method": {"name": "harmonic phonons, starting from the crystal as relaxed in r²SCAN+U (U = 1.7 eV on Mn)", "program": "dft", "settings": {"functional": "r2SCAN+U"}, "run_in": "r²SCAN+U", "as_run": ["Harmonic phonons with r²SCAN+U, by frozen waves at 6 distinct wavevectors, interpolated by phonopy from a superlattice that is at least 9 Å across. With its moments it has less symmetry than is printed, which can split modes. The LO–TO splitting is from Born charges and ε∞ found by perturbation theory with PBEsol+U, on the crystal as relaxed in that."], "by_quantity": ["highest phonon at Γ without LO–TO splitting: r²SCAN+U, harmonic"], "in_general": "Force constants come from frozen waves, after relaxing the crystal again if the functional is another, and the LO–TO splitting from Born charges. Anharmonicity is left out, so a structure that heat keeps stable can have imaginary modes. Soft modes depend strongly on the cell, and therefore on the functional. Nine in ten simple crystals' entropies lie within 6% of measured ones (76 tests; CRC Handbook; Robie and Hemingway, 1995). The DFT code gives the forces and Born charges. Our own scripts find the force constants and frequencies at the calculated wavevectors. phonopy interpolates between them, and the scripts sum over its modes."}, "caution": "Some of these results are doubtful; see the notes after them.", "values": {"has_no_imaginary_phonon_by_r²SCAN+U": false, "lowest_optical_phonon_at_Γ_(negative_if_imaginary)_by_r²SCAN+U_in_cm⁻¹": 20, "highest_phonon_at_Γ_without_the_LO_shift_by_r²SCAN+U_in_cm⁻¹": 667, "lowest_phonon_among_the_waves_that_double_the_cell_(negative_if_imaginary)_by_r²SCAN+U_in_cm⁻¹": -28, "most_imaginary_phonon_(negative_or_0_if_there_is_none)_by_r²SCAN+U_in_cm⁻¹": -28, "top_of_the_phonon_spectrum_by_r²SCAN+U_in_cm⁻¹": 685, "mean_phonon_frequency_by_r²SCAN+U_in_cm⁻¹": null, "ratio_of_the_lowest_phonon_gap's_upper_edge_to_its_lower_(1_if_there_is_no_gap)_by_r²SCAN+U": null, "zero-point_energy_by_r²SCAN+U_in_meV_per_atom": null, "vibrational_entropy_at_298_K_by_r²SCAN+U_in_J/(K·mol_of_atoms)": null, "harmonic_heat_capacity_at_298_K_by_r²SCAN+U_in_J/(K·mol_of_atoms)": null}, "structure": {"cell": {"a": 5.715, "c": 4.842}, "sites": [["Ba", "2c", "1/3", "2/3", 0.25], ["Mn", "2a", 0, 0, 0], ["O", "6h", 0.8517, 0.7034, 0.25]], "relaxed_in": "r²SCAN+U (U = 1.7 eV on Mn)", "starting_structure": "a calculated one from the Materials Project"}, "notes_on_the_results": {"notes": ["Harmonic phonons with r²SCAN+U, by frozen waves at 6 distinct wavevectors, interpolated by phonopy from a superlattice that is at least 9 Å across. With its moments it has less symmetry than is printed, which can split modes. The LO–TO splitting is from Born charges and ε∞ found by perturbation theory with PBEsol+U, on the crystal as relaxed in that.", "Stability: there are imaginary modes at 2 of the 6 wavevectors that were calculated. The lowest mode is 28i cm⁻¹ at M. It has 51% of its kinetic energy on Mn and 49% on O, and moves the atoms mostly along c. So the crystal would distort at 0 K, unless zero-point motion prevents it. Heat can make such a structure stable, which harmonic phonons can't show.", "At Γ the optical modes are at 20, 69, 115, 115, 137, 137, 142, 257, 257, 270, 342, 342, 385, 402, 403, 404, 404, 420, 420, 459, 538, 538, 558, 611, 611, 656 and 667 cm⁻¹. That is without the field of a longitudinal wave, with which the highest is 676 cm⁻¹. The whole spectrum's top is 685 cm⁻¹.", "On the zone's boundary, where a wave doubles the cell, the lowest mode at each point is 28i cm⁻¹ at M, 51 cm⁻¹ at L and 65 cm⁻¹ at A.", "The following don't count as values, since they need every mode to be real. With every imaginary mode, which is 0.2% of all, taken as a real one of the same size, the sums over the zone give a mean frequency of 341 cm⁻¹, a zero-point energy of 63.5 meV per atom, and at 298 K an entropy of 22.0 and a heat capacity of 19.3 J/(K·mol of atoms).", "Dispersion: every mode's frequency in cm⁻¹ along three lines from Γ, in the reciprocal axes of the conventional cell, up to the wave that doubles the primitive cell. A point with * is interpolated. At ζ = 0 the modes have the field of a long wave along that line. On a superlattice under 10 Å across, a low mode with * can be off by half or more, as one was in HfVGe. A mode with * that lies below the lowest calculated one may be the interpolation's own error. The moments make some equivalent directions unlike. Each line is only one of those, and its indices don't say how it lies beside the spins' layers.", "Along (ζ, 0, 0), ζ = 0: 0 (×3), 20, 69, 115, 115, 137, 142, 213, 257, 257, 270, 342, 342, 385, 402, 403, 404, 409, 420, 420, 459, 538, 538, 558, 611, 656, 667, 676; ζ = 1/4*: 17i, 28, 49, 62, 87, 104, 110, 140, 164, 199, 257, 258, 282, 345, 361, 383, 402, 404, 406, 415, 420, 421, 455, 536, 551, 558, 612, 642, 664, 682; ζ = 1/2: 28i, 42, 51, 82, 84, 95, 143, 151, 168, 179, 258, 259, 294, 347, 381, 382, 400, 405, 409, 419, 419, 421, 452, 534, 557, 570, 612, 621, 663, 685.", "Along (ζ, ζ, 0), ζ = 0: as above; ζ = 1/3*: 30i, 46, 46, 72, 105, 108, 148, 151, 152, 183, 258, 258, 298, 364, 365, 382, 407, 408, 412, 413, 420, 420, 450, 545, 546, 557, 618, 655, 657, 663; ζ = 1/2: 28i, 42, 51, 82, 84, 95, 143, 151, 168, 179, 258, 259, 294, 347, 381, 382, 400, 405, 409, 419, 419, 421, 452, 534, 557, 570, 612, 621, 663, 685.", "Along (0, 0, ζ), ζ = 0: 0 (×3), 69, 79, 115, 115, 137, 137, 142, 257, 257, 270, 342, 342, 402, 403, 404, 404, 420, 420, 459, 538, 538, 558, 611, 611, 618, 656, 667; ζ = 1/12*: 4i, 4i, 33, 69, 94, 114 (×2), 137, 137, 146, 253, 253, 269, 344, 344, 404, 404, 405, 405, 421, 422, 453, 538, 538, 562, 609, 609, 619, 656, 666; ζ = 1/4*: 23, 23, 53, 69, 108, 108, 138, 138, 171, 184, 223, 223, 258, 362, 362, 406, 406, 416, 418, 418, 428, 428, 541, 541, 580, 594 (×2), 626, 654, 655; ζ = 1/2: 65 (×2), 80 (×2), 80 (×2), 160 (×2), 160 (×2), 222 (×2), 320 (×2), 399 (×2), 399 (×2), 431 (×2), 431 (×2), 559 (×4), 612 (×2), 650 (×2)."], "on_the_method": {"caveats": ["Stability: there are imaginary modes at 2 of the 6 wavevectors that were calculated.", "The following don't count as values, since they need every mode to be real. With every imaginary mode, which is 0.2% of all, taken as a real one of the same size, the sums over the zone give a mean frequency of 341 cm⁻¹, a zero-point energy of 63.5 meV per atom, and at 298 K an entropy of 22.0 and a heat capacity of 19.3 J/(K·mol of atoms).", "Dispersion: every mode's frequency in cm⁻¹ along three lines from Γ, in the reciprocal axes of the conventional cell, up to the wave that doubles the primitive cell. A point with * is interpolated. At ζ = 0 the modes have the field of a long wave along that line. On a superlattice under 10 Å across, a low mode with * can be off by half or more, as one was in HfVGe. A mode with * that lies below the lowest calculated one may be the interpolation's own error."]}}, "run_times": {"this_calculation": ["r²SCAN+U single point (20 atoms, 64 k-points, spin-polarised): 23 s on 4 vCPUs (AMD EPYC).", "r²SCAN+U single point, 47 runs (spin-polarised): from 9 s to 53 s (both of those: 20 atoms, 64 k-points) on 16 vCPUs, summing to 17 min.", "PBEsol+U single point (20 atoms, 36 k-points, spin-polarised): 14 s on 4 vCPUs (AMD EPYC).", "PBEsol+U relaxation, 2 runs (20 atoms, spin-polarised): 9 s (36 k-points, 6 steps) and 11 s (144 k-points, 2 steps) on 16 vCPUs (AMD EPYC).", "PBEsol+U single point with band energies, 2 runs (20 atoms, 144 k-points, spin-polarised): 22 s (bands at 4 k-points) and 31 s (bands at 72 k-points) on 16 vCPUs (Intel Xeon).", "PBEsol+U DFPT permittivity and Born charges with their ground state (20 atoms, 72 k-points, 192-point k-mesh for the field's response in a reduced basis, spin-polarised): 2.8 min on 16 vCPUs (AMD EPYC).", "phonopy, phonon spectrum and thermal properties from given force constants (10 atoms): 2 s on 4 vCPUs (Intel Xeon).", "phonopy, phonon dispersion from given force constants (10 atoms): 1 s on 4 vCPUs (Intel Xeon).", "Together these used 5.6 vCPU-hours."]}}